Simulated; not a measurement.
{"formula": "Ce2PuN3", "space_group": "Immm", "property": "relaxed structure and formation energy", "method": {"name": "r²SCAN", "program": "dft", "known_error": "On compounds of Pa to Cm in our tests, with or without rVV10, it missed over 50 measured formation enthalpies by 0.07 to 0.08 eV per atom and 147 volumes by 2.2% on average."}, "notes": ["A learned potential took the relaxation's first steps, and DFT finished it. No distortion of lower symmetry was looked for, except any that an order of spins or orbitals brings, so the crystal may be unstable against one.", "The values with spin–orbit coupling rest on a further run, with no atom moved and the spins started along c. All the others leave it out. With Pa to Cm we haven't tested the coupling's effect on the formation energy against measurement, and it can differ much between functionals and between programs.", "The hull is built from a list of measured and predicted phases of these elements, in the same method. Most of those were relaxed by a learned potential and then loosely by DFT, which in a few left the potential's cell as it was.", "In our tests the cohesive energies of Th to Cm missed by up to 1 eV per atom.", "The density takes Pu's mass number as 244.", "The states at the Fermi level are averaged over about 0.1 eV.", "A label such as N1 counts that element's sites, in the structure's order.", "The formation energy is relative to fcc Ce, distorted δ-Pu (not its usual form, antiferromagnetic in r²SCAN, unlike the real metal) and N₂ molecules.", "Our list of phases has no other structure of this formula, so none was compared.", "r²SCAN leaves the 4f electron of trivalent Ce at the Fermi level, which can make an insulator a metal. A partly filled 4f shell has several states in r²SCAN, and a calculation can end in one that is up to 0.1 eV per atom above the lowest.", "A partly filled 5f shell has several states in r²SCAN, and a calculation can end in one that is up to 0.1 eV per atom above the lowest, with another gap and another ranking of the magnetic orders. In our tests, r²SCAN's volumes for metals with moments on plutonium ran from 6% too small to 10% too large.", "The moments on plutonium are the spins alone, without the orbital moment, which opposes the spin and is usually as large or larger. The real moments on plutonium, and their order, may be quite different, and in many such metals they vanish. With five 5f electrons plutonium's real moment is about 1 μB at most, and with six it is zero, so a larger spin here doesn't mean a larger real moment.", "Plutonium has no stable isotope, so this crystal is radioactive.", "DFT can miss strong correlation in the 5f bands of plutonium, so the real states at the Fermi level may be quite different.", "r²SCAN can give a metal moments that are too large, or that the real one lacks, and can choose the wrong order.", "The moment on Ce is the spin alone, without the orbital moment, which opposes the spin and is usually larger."], "values": {"formation_energy_eV_per_atom": -1.655, "energy_above_hull_meV_per_atom": 10, "cohesive_energy_eV_per_atom": 5.91, "band_gap_eV": 0.0, "states_at_fermi_level_per_eV_per_atom": 0.61, "unenhanced_sommerfeld_coefficient_mJ_per_K2_per_mol_of_atoms": 1.44, "density_g_per_cm3": 9.83, "volume_Å3_per_atom": 15.94, "magnetic_order": "antiferromagnetic", "kind_of_order_is_decided_in_this_method": true, "net_moment_μB_per_formula_unit": 0.0, "formation_energy_with_spin_orbit_eV_per_atom": -1.667, "band_gap_with_spin_orbit_eV": 0.0, "states_at_fermi_level_with_spin_orbit_per_eV_per_atom": 0.62, "dimensions_of_bonding": 3, "is_polar": false, "nearest_neighbours_Å": {"Pu–N": 2.5, "Ce–N": 2.51}, "neighbours": {"Ce": "6 N (2 at 2.51, 2 at 2.52 and 2 at 2.54 Å), 7 Ce (2 at 3.55 and 5 at 3.56 Å) and 5 Pu at 3.56 Å [CeN₆ octahedron]", "Pu": "6 N (4 at 2.50 and 2 at 2.52 Å), 2 Pu at 3.55 Å and 10 Ce at 3.56 Å [PuN₆ octahedron]", "N1": "4 Ce at 2.51 Å and 2 Pu at 2.52 Å", "N2": "2 Pu at 2.50 Å and 4 Ce (2 at 2.52 and 2 at 2.54 Å)"}, "lowest_mixture_of_other_formulas": [{"formula": "CePuN2", "space_group": "R-3m", "share_of_atoms": 0.667, "formation_energy_eV_per_atom": -1.648, "structure_is_by_analogy": true}, {"formula": "CeN", "space_group": "Fm-3m", "share_of_atoms": 0.333, "formation_energy_eV_per_atom": -1.7, "structure_is_from": "the Materials Project"}], "energy_above_that_mixture_meV_per_atom": 10}, "structure": {"cell": {"a": 3.554, "b": 5.036, "c": 10.687}, "sites": [["Ce", "4i", 0, 0, 0.3336], ["Pu", "2a", 0, 0, 0], ["N", "2d", 0.5, 0, 0.5], ["N", "4j", 0.5, 0, 0.1643]], "relaxed_in": "r²SCAN", "before_relaxation": {"source": "a calculated one from the Alexandria database", "space_group": "Immm", "cell": {"a": 3.549, "b": 5.005, "c": 10.634}, "sites": [["Ce", "4i", 0, 0, 0.3332], ["Pu", "2a", 0, 0, 0], ["N", "2d", 0.5, 0, 0.5], ["N", "4j", 0.5, 0, 0.1609]]}}, "notes_on_the_results": {"notes": ["Through its 6 N, Ce shares edges with 7 Ce and 5 Pu, and corners with 4 Ce (Ce–N–Ce 179 to 180°) and 2 Pu. Through its 6 N, Pu shares edges with 10 Ce and 2 Pu, and corners with 4 Ce and 2 Pu (Pu–N–Pu 180°)."]}, "run_times": {"relaxation_and_ground_state": ["The learned potential PET-OMat, first guess at the structure, which DFT may not use (6 atoms): 10 s on 4 vCPUs (AMD EPYC).", "r²SCAN single point, 10 runs (spin-polarised): from 30 s (6 atoms, 120 k-points) to 5.1 min (6 atoms, 320 k-points, light settings) on 4 vCPUs (Intel Xeon), summing to 20 min.", "r²SCAN single point, 8 runs (12 atoms, spin-polarised): from 25 s (240 k-points, light settings) to 2.4 min (216 k-points, light settings) on 16 vCPUs (Intel Xeon), summing to 10 min.", "r²SCAN relaxation, 3 runs (spin-polarised): from 81 s (6 atoms, 432 k-points, 7 steps) to 3.2 min (12 atoms, 480 k-points, 4 steps) on 16 vCPUs (Intel Xeon), summing to 7.2 min.", "r²SCAN single point with band energies (12 atoms, 480 k-points, bands at 228 k-points, spin-polarised): 58 s on 16 vCPUs (AMD EPYC).", "r²SCAN single point with density of states (12 atoms, 96 k-points, 768-point k-mesh for the density of states, spin-polarised): 32 s on 16 vCPUs (AMD EPYC).", "r²SCAN+SOC single point with density of states (12 atoms, 96 k-points, 768-point k-mesh for the density of states): 6.9 min on 16 vCPUs (Intel Xeon).", "Together these used 8.2 vCPU-hours."]}}